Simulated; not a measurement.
{"material": "RhGa on diamond(001)", "family": "contacts to diamond", "design": {"semiconductor": "diamond", "face": "(001)", "contact": "RhGa", "termination": null}, "name": "RhGa on diamond(001)", "semiconductor": "diamond", "semiconductor_face": "(001)", "contact": "RhGa", "contact_structure": "relaxed from COD 1540930", "contact_space_group": "Pm-3m", "spin": "none, so any magnetic order is left out", "terminating_element": null, "segregated_element": null, "method": "Periodic cells of alternating semiconductor and contact, each with two interfaces and its own orientation of the contact, which takes the strain. The learned potential PET-MAD chose each cell's endings and arrangement. Our DFT code then relaxed all but the semiconductor's middle in r²SCAN (PAW, 480 eV). A barrier joins r²SCAN's Fermi level to the bulk's HSE06 band edges through the electrostatic potential in that middle, with spin–orbit coupling in the valence edge. It and the interface energy are means of the cell's two interfaces. The interface energy is against the bulk semiconductor and the strained contact, whose strain energy is the learned potential's, at the chemical potentials given, which are in the middle of any range that is left free, and against the pure element for any added atoms. That with no reservoir has each cell at the potentials that favour it least, of those that the two crystals allow. A relaxation has settled once its forces are under 0.12 eV/Å and the next step promises under 0.03 eV, or once they are under 0.35 eV/Å and two steps have gained under 0.03 eV.", "check_against_measurements": {"summary": "This method failed its comparison with measurements on such contacts. Against published hole barriers of 38 contacts on bare or terminated diamond, it was 0.62 eV off (root mean square), and 0.31 eV too high on average. The difference between two contacts or terminations was 0.66 eV off, which ties with the 0.67 eV of predicting none. Compounds and interface energies are unchecked. That comparison came before terminated faces were made to keep their order, and a rerun of most of those cases was no better. The calculated gap is 5.30 eV, against a measured 5.47 (as quoted by Baumann and Nemanich, Journal of Applied Physics 83, 2072, 1998). So these values are this method's, and aren't known to be a real contact's.", "properties": {}}, "notes": ["every interface is clean and at 0 K; the search lets the outer 3 to 4 Å of each crystal mix, which for a reactive metal can take up most or all of the contact, as that may be only 11 Å thick", "the search is short and can miss the lowest arrangement, and the barriers have no image lowering or band bending", "the k-mesh is shifted to leave out the zone's centre, so states at a band's very edge aren't sampled; a negative barrier means that the Fermi level lies in the band, and its size is rough", "VASP supplied the band edges' small steps from the k-mesh to the true extrema, and the spin–orbit shift"], "electron_barrier_eV": 4.57, "hole_barrier_eV": 0.73, "hse06_band_gap_eV": 5.3, "interface_energy_J_per_m2": 4.05, "interface_energy_with_no_reservoir_J_per_m2": 4.05, "values_are": "means over the cells", "cells_without_a_result": 0, "barrier_standard_error_eV": 0.1, "barrier_standard_error_is": "from the 0.14 eV by which such a contact's cells usually scatter", "chemical_potentials_against_the_elements_eV": {"C": 0.0, "Rh": -0.73, "Ga": -0.73}, "cells": [{"contact_face": "(110)", "contact_strains_percent": [2.7, -3.2], "area_angstrom2": 38.0, "formula": "C132Ga21Rh21", "electron_barrier_eV": 4.57, "hole_barrier_eV": 0.72, "interface_energy_J_per_m2": 3.96, "k_mesh": [6, 4, 1], "largest_force_eV_per_angstrom": 0.335, "relaxation_settled": true, "thickest_mixed_layer_angstrom": 0.0, "contact_atoms": 42, "contact_atoms_over_3.6_angstrom_from_the_semiconductors": 30, "structure_from_the_learned_potential": {"lattice_angstrom": [[5.035, 0.0, 0.0], [0.0, 7.553, 0.0], [-0.835, -3.788, 35.288]], "species": ["Ga", "Ga", "Ga", "Rh", "Rh", "Rh", "Rh", "Rh", "Rh", "Ga", "Ga", "Ga", "C", "C", "C", "C", "C", "C", "C", "C", "C", "C", "C", "C", "C", "C", "C", "C", "C", "C", "C", "C", "C", "C", "C", "C", "C", "C", "C", "C", "C", "C", "C", "C", "C", "C", "C", "C", "C", "C", "C", "C", "C", "C", "C", "C", "C", "C", "C", "C", "C", "C", "C", "C", "C", "C", "C", "C", "C", "C", "C", "C", "C", "C", "C", "C", "C", "C", "C", "C", "C", "C", "C", "C", "C", "C", "C", "C", "C", "C", "C", "C", "C", "C", "C", "C", "C", "C", "C", "C", "C", "C", "C", "C", "C", "C", "C", "C", "C", "C", "C", "C", "C", "C", "C", "C", "C", "C", "C", "C", "C", "C", "C", "C", "C", "C", "C", "C", "C", "C", "C", "C", "C", "C", "C", "C", "C", "C", "C", "C", "C", "C", "C", "C", "Ga", "Ga", "Ga", "Rh", "Rh", "Rh", "Rh", "Rh", "Rh", "Ga", "Ga", "Ga", "Rh", "Ga", "Rh", "Ga", "Rh", "Ga", "Rh", "Ga", "Rh", "Ga", "Rh", "Ga", "Rh", "Ga", "Rh", "Ga", "Rh", "Ga"], "cartesian_positions_angstrom": [[4.208, 7.544, -12.967], [0.816, 5.057, -12.967], [2.512, 2.521, -12.906], [-0.007, 2.524, -13.022], [1.668, 7.565, -12.987], [3.356, 5.032, -12.991], [3.447, 1.158, -10.91], [1.577, 3.883, -10.915], [-0.006, 6.301, -10.806], [2.511, 6.295, -10.821], [0.948, 1.327, -10.794], [4.07, 3.714, -10.79], [0.839, 3.782, -8.841], [4.209, 1.27, -8.84], [0.783, 1.27, -8.787], [4.268, 3.776, -8.786], [0.775, 6.308, -8.787], [4.282, 6.29, -8.776], [1.175, 5.037, -8.029], [1.166, 2.525, -8.025], [3.865, 7.566, -8.03], [3.866, 2.523, -8.03], [1.168, 0.016, -8.028], [3.873, 5.027, -8.025], [2.522, 5.04, -7.222], [2.52, 2.523, -7.227], [2.518, 7.555, -7.221], [5.031, 2.524, -7.024], [5.035, 7.56, -7.02], [0.007, 5.04, -7.018], [2.521, 3.778, -6.292], [2.52, 1.267, -6.29], [2.52, 6.297, -6.289], [5.041, 1.264, -6.171], [-0.005, 6.299, -6.171], [-0.0, 3.781, -6.173], [3.76, 3.783, -5.335], [3.757, 6.294, -5.334], [1.273, 6.3, -5.341], [1.279, 1.259, -5.332], [3.763, 1.261, -5.334], [1.275, 3.778, -5.341], [3.761, 5.038, -4.446], [1.271, 7.556, -4.449], [3.763, 2.521, -4.453], [1.277, 2.522, -4.453], [3.762, 7.555, -4.449], [1.273, 5.036, -4.455], [2.518, 0.0, -3.561], [2.518, 2.518, -3.561], [2.518, 5.036, -3.561], [0.0, 0.0, -3.561], [0.0, 2.518, -3.561], [0.0, 5.036, -3.561], [2.518, 1.259, -2.67], [2.518, 3.777, -2.67], [2.518, 6.294, -2.67], [0.0, 1.259, -2.67], [0.0, 3.777, -2.67], [5.036, 6.294, -2.67], [3.777, 6.294, -1.78], [3.777, 1.259, -1.78], [3.777, 3.777, -1.78], [1.259, 6.294, -1.78], [1.259, 1.259, -1.78], [1.259, 3.777, -1.78], [3.777, 7.553, -0.89], [3.777, 2.518, -0.89], [3.777, 5.036, -0.89], [1.259, 7.553, -0.89], [1.259, 2.518, -0.89], [1.259, 5.036, -0.89], [0.0, 5.036, 0.0], [0.0, 0.0, 0.0], [0.0, 2.518, 0.0], [2.518, 5.036, 0.0], [2.518, 0.0, 0.0], [2.518, 2.518, 0.0], [0.0, 6.294, 0.89], [0.0, 1.259, 0.89], [0.0, 3.777, 0.89], [2.518, 6.294, 0.89], [2.518, 1.259, 0.89], [2.518, 3.777, 0.89], [1.259, 3.777, 1.78], [1.259, 6.294, 1.78], [1.259, 1.259, 1.78], [3.777, 3.777, 1.78], [3.777, 6.294, 1.78], [3.777, 1.259, 1.78], [1.259, 5.036, 2.67], [1.259, 7.553, 2.67], [1.259, 2.518, 2.67], [3.777, 5.036, 2.67], [3.777, 7.553, 2.67], [3.777, 2.518, 2.67], [2.518, 2.518, 3.561], [2.518, 5.036, 3.561], [2.518, 0.0, 3.561], [5.036, 2.518, 3.561], [5.036, 5.036, 3.561], [5.036, 0.0, 3.561], [5.037, 3.778, 4.441], [5.036, 1.257, 4.442], [5.038, 6.293, 4.435], [2.52, 6.295, 4.453], [2.52, 1.261, 4.457], [2.521, 3.775, 4.456], [3.795, 6.293, 5.334], [1.243, 3.774, 5.337], [1.243, 1.261, 5.335], [1.244, 6.295, 5.328], [3.796, 3.776, 5.34], [3.795, 1.26, 5.335], [1.244, 2.517, 6.226], [1.242, 7.55, 6.219], [3.791, 2.515, 6.228], [3.794, 7.558, 6.223], [3.793, 5.034, 6.229], [1.245, 5.039, 6.222], [2.517, 2.516, 7.058], [2.518, 7.559, 7.06], [2.52, 5.041, 7.065], [5.037, 2.515, 7.175], [5.035, 0.003, 7.18], [5.035, 5.04, 7.178], [2.523, 3.77, 7.894], [2.517, 1.264, 7.906], [2.514, 6.305, 7.903], [-0.001, 1.26, 8.101], [0.001, 3.778, 8.1], [5.035, 6.299, 8.103], [3.682, 6.31, 8.904], [1.352, 3.766, 8.905], [3.685, 1.261, 8.914], [1.346, 1.265, 8.917], [3.69, 3.778, 8.906], [1.342, 6.301, 8.912], [3.279, 5.045, 9.661], [1.732, 2.521, 9.679], [3.298, 0.004, 9.671], [1.749, 5.029, 9.667], [3.34, 2.525, 9.719], [1.69, 7.553, 9.727], [1.556, 2.446, 11.678], [3.471, 0.058, 11.676], [-0.0, 5.033, 11.707], [2.519, 5.037, 11.691], [4.094, 2.62, 11.793], [0.932, 7.45, 11.799], [0.845, 3.769, 13.871], [4.19, 6.298, 13.873], [2.516, 1.258, 13.909], [5.033, 1.258, 13.791], [3.341, 3.789, 13.852], [1.694, 6.28, 13.853], [2.516, 5.032, 15.991], [5.034, 5.032, 15.964], [4.21, 2.519, 15.985], [1.685, 2.513, 15.966], [0.824, 7.544, 15.987], [3.349, 7.553, 15.965], [0.838, 3.772, 18.087], [3.356, 3.773, 18.087], [2.521, 1.256, 18.084], [5.039, 1.252, 18.086], [4.19, 6.289, 18.09], [1.674, 6.293, 18.088], [4.195, 2.512, 20.182], [1.678, 2.514, 20.211], [0.851, 7.553, 20.187], [3.363, 7.545, 20.208], [2.501, 5.025, 20.188], [5.027, 5.033, 20.209]]}, "structure_relaxed_in_r2scan": {"lattice_angstrom": [[5.035, 0.0, 0.0], [0.0, 7.553, 0.0], [-0.86, -3.766, 35.292]], "species": ["Ga", "Ga", "Ga", "Rh", "Rh", "Rh", "Rh", "Rh", "Rh", "Ga", "Ga", "Ga", "C", "C", "C", "C", "C", "C", "C", "C", "C", "C", "C", "C", "C", "C", "C", "C", "C", "C", "C", "C", "C", "C", "C", "C", "C", "C", "C", "C", "C", "C", "C", "C", "C", "C", "C", "C", "C", "C", "C", "C", "C", "C", "C", "C", "C", "C", "C", "C", "C", "C", "C", "C", "C", "C", "C", "C", "C", "C", "C", "C", "C", "C", "C", "C", "C", "C", "C", "C", "C", "C", "C", "C", "C", "C", "C", "C", "C", "C", "C", "C", "C", "C", "C", "C", "C", "C", "C", "C", "C", "C", "C", "C", "C", "C", "C", "C", "C", "C", "C", "C", "C", "C", "C", "C", "C", "C", "C", "C", "C", "C", "C", "C", "C", "C", "C", "C", "C", "C", "C", "C", "C", "C", "C", "C", "C", "C", "C", "C", "C", "C", "C", "C", "Ga", "Ga", "Ga", "Rh", "Rh", "Rh", "Rh", "Rh", "Rh", "Ga", "Ga", "Ga", "Rh", "Ga", "Rh", "Ga", "Rh", "Ga", "Rh", "Ga", "Rh", "Ga", "Rh", "Ga", "Rh", "Ga", "Rh", "Ga", "Rh", "Ga"], "cartesian_positions_angstrom": [[4.219, 7.543, -12.933], [0.835, 5.034, -12.928], [2.525, 2.516, -12.875], [0.009, 2.51, -13.006], [1.688, 7.564, -12.996], [3.365, 5.018, -12.998], [3.426, 1.149, -10.877], [1.634, 3.886, -10.866], [0.01, 6.293, -10.826], [2.528, 6.294, -10.752], [0.929, 1.306, -10.781], [4.132, 3.727, -10.789], [0.821, 3.767, -8.843], [4.207, 1.265, -8.845], [0.8, 1.256, -8.797], [4.226, 3.77, -8.801], [0.758, 6.298, -8.786], [4.277, 6.284, -8.784], [1.176, 5.026, -8.035], [1.172, 2.51, -8.032], [3.861, 7.559, -8.036], [3.855, 2.52, -8.031], [1.168, 0.007, -8.026], [3.87, 5.019, -8.026], [2.52, 5.034, -7.222], [2.513, 2.518, -7.223], [2.517, 7.554, -7.221], [5.032, 2.513, -7.028], [5.03, 7.56, -7.017], [0.008, 5.022, -7.016], [2.514, 3.773, -6.293], [2.517, 1.263, -6.292], [2.522, 6.293, -6.295], [5.035, 1.259, -6.168], [0.004, 6.291, -6.178], [0.002, 3.767, -6.17], [3.758, 3.774, -5.344], [3.765, 6.292, -5.34], [1.279, 6.291, -5.344], [1.276, 1.256, -5.338], [3.758, 1.26, -5.34], [1.276, 3.773, -5.337], [3.762, 5.03, -4.452], [1.273, 7.548, -4.451], [3.762, 2.518, -4.45], [1.274, 2.514, -4.448], [3.763, 7.554, -4.451], [1.273, 5.035, -4.45], [2.518, 0.0, -3.561], [2.518, 2.518, -3.561], [2.518, 5.036, -3.561], [0.0, 0.0, -3.561], [0.0, 2.518, -3.561], [0.0, 5.036, -3.561], [2.518, 1.259, -2.67], [2.518, 3.777, -2.67], [2.518, 6.294, -2.67], [0.0, 1.259, -2.67], [0.0, 3.777, -2.67], [5.036, 6.294, -2.67], [3.777, 6.294, -1.78], [3.777, 1.259, -1.78], [3.777, 3.777, -1.78], [1.259, 6.294, -1.78], [1.259, 1.259, -1.78], [1.259, 3.777, -1.78], [3.777, 7.553, -0.89], [3.777, 2.518, -0.89], [3.777, 5.036, -0.89], [1.259, 7.553, -0.89], [1.259, 2.518, -0.89], [1.259, 5.036, -0.89], [0.0, 5.036, 0.0], [0.0, 0.0, 0.0], [0.0, 2.518, 0.0], [2.518, 5.036, 0.0], [2.518, 0.0, 0.0], [2.518, 2.518, 0.0], [0.0, 6.294, 0.89], [0.0, 1.259, 0.89], [0.0, 3.777, 0.89], [2.518, 6.294, 0.89], [2.518, 1.259, 0.89], [2.518, 3.777, 0.89], [1.259, 3.777, 1.78], [1.259, 6.294, 1.78], [1.259, 1.259, 1.78], [3.777, 3.777, 1.78], [3.777, 6.294, 1.78], [3.777, 1.259, 1.78], [1.259, 5.036, 2.67], [1.259, 7.553, 2.67], [1.259, 2.518, 2.67], [3.777, 5.036, 2.67], [3.777, 7.553, 2.67], [3.777, 2.518, 2.67], [2.518, 2.518, 3.561], [2.518, 5.036, 3.561], [2.518, 0.0, 3.561], [5.036, 2.518, 3.561], [5.036, 5.036, 3.561], [5.036, 0.0, 3.561], [5.036, 3.777, 4.443], [5.034, 1.258, 4.443], [5.035, 6.295, 4.443], [2.517, 6.294, 4.452], [2.516, 1.259, 4.452], [2.513, 3.777, 4.454], [3.79, 6.288, 5.335], [1.241, 3.781, 5.344], [1.242, 1.26, 5.338], [1.244, 6.29, 5.338], [3.79, 3.779, 5.338], [3.79, 1.26, 5.339], [1.241, 2.519, 6.23], [1.239, 7.552, 6.226], [3.792, 2.52, 6.228], [3.795, 7.548, 6.224], [3.794, 5.036, 6.234], [1.242, 5.037, 6.238], [2.519, 2.513, 7.061], [2.517, 7.556, 7.059], [2.52, 5.036, 7.07], [5.031, 2.511, 7.179], [5.035, 0.006, 7.181], [5.034, 5.037, 7.188], [2.527, 3.766, 7.909], [2.517, 1.258, 7.918], [2.514, 6.304, 7.913], [-0.002, 1.26, 8.115], [0.006, 3.772, 8.109], [5.039, 6.299, 8.111], [3.692, 6.304, 8.916], [1.354, 3.766, 8.916], [3.691, 1.256, 8.925], [1.341, 1.26, 8.92], [3.699, 3.767, 8.924], [1.343, 6.304, 8.93], [3.279, 5.04, 9.673], [1.713, 2.513, 9.685], [3.326, -0.002, 9.687], [1.764, 5.029, 9.673], [3.341, 2.514, 9.734], [1.697, 7.564, 9.735], [1.58, 2.468, 11.668], [3.412, 0.047, 11.678], [-0.017, 5.03, 11.64], [2.502, 5.035, 11.715], [4.119, 2.624, 11.769], [0.875, 7.44, 11.752], [0.825, 3.763, 13.884], [4.183, 6.31, 13.886], [2.502, 1.264, 13.895], [5.022, 1.257, 13.764], [3.328, 3.786, 13.823], [1.677, 6.294, 13.815], [2.505, 5.041, 15.995], [5.023, 5.037, 15.952], [4.189, 2.52, 15.988], [1.667, 2.517, 15.954], [0.817, 7.556, 15.99], [3.34, 7.561, 15.952], [0.827, 3.78, 18.09], [3.344, 3.78, 18.09], [2.506, 1.262, 18.086], [5.024, 1.261, 18.088], [4.182, 6.298, 18.094], [1.664, 6.3, 18.093], [4.184, 2.52, 20.186], [1.666, 2.524, 20.229], [0.835, 7.557, 20.191], [3.349, 7.554, 20.228], [2.499, 5.04, 20.192], [5.021, 5.044, 20.227]]}}, {"contact_face": "(110)", "contact_strains_percent": [5.0, -5.3], "area_angstrom2": 50.7, "formula": "C176Ga28Rh28", "electron_barrier_eV": 4.57, "hole_barrier_eV": 0.73, "interface_energy_J_per_m2": 4.14, "k_mesh": [6, 4, 1], "largest_force_eV_per_angstrom": 0.227, "relaxation_settled": true, "thickest_mixed_layer_angstrom": 0.0, "contact_atoms": 56, "contact_atoms_over_3.6_angstrom_from_the_semiconductors": 40, "structure_from_the_learned_potential": {"lattice_angstrom": [[-5.035, 0.0, 0.0], [-2.518, -10.071, 0.0], [-1.249, -1.261, 35.272]], "species": ["Ga", "Ga", "Ga", "Ga", "Rh", "Rh", "Rh", "Rh", "Rh", "Rh", "Ga", "Ga", "Rh", "Rh", "Ga", "Ga", "C", "C", "C", "C", "C", "C", "C", "C", "C", "C", "C", "C", "C", "C", "C", "C", "C", "C", "C", "C", "C", "C", "C", "C", "C", "C", "C", "C", "C", "C", "C", "C", "C", "C", "C", "C", "C", "C", "C", "C", "C", "C", "C", "C", "C", "C", "C", "C", "C", "C", "C", "C", "C", "C", "C", "C", "C", "C", "C", "C", "C", "C", "C", "C", "C", "C", "C", "C", "C", "C", "C", "C", "C", "C", "C", "C", "C", "C", "C", "C", "C", "C", "C", "C", "C", "C", "C", "C", "C", "C", "C", "C", "C", "C", "C", "C", "C", "C", "C", "C", "C", "C", "C", "C", "C", "C", "C", "C", "C", "C", "C", "C", "C", "C", "C", "C", "C", "C", "C", "C", "C", "C", "C", "C", "C", "C", "C", "C", "C", "C", "C", "C", "C", "C", "C", "C", "C", "C", "C", "C", "C", "C", "C", "C", "C", "C", "C", "C", "C", "C", "C", "C", "C", "C", "C", "C", "C", "C", "C", "C", "C", "C", "C", "C", "C", "C", "C", "C", "C", "C", "C", "C", "C", "C", "C", "C", "Ga", "Ga", "Rh", "Rh", "Ga", "Ga", "Rh", "Rh", "Rh", "Rh", "Rh", "Rh", "Ga", "Ga", "Ga", "Ga", "Rh", "Ga", "Rh", "Ga", "Rh", "Ga", "Rh", "Ga", "Rh", "Ga", "Rh", "Ga", "Rh", "Ga", "Rh", "Ga", "Rh", "Ga", "Rh", "Ga", "Rh", "Ga", "Rh", "Ga"], "cartesian_positions_angstrom": [[-3.146, -0.024, -12.981], [-4.418, -5.015, -12.98], [-1.263, -2.52, -12.942], [-2.526, -7.556, -12.914], [-5.044, -7.553, -13.043], [-3.78, -2.521, -13.013], [-1.861, -5.059, -12.989], [-3.186, -10.054, -12.985], [-6.479, -8.9, -10.961], [-3.605, -6.21, -10.959], [-2.788, -3.843, -10.834], [-4.774, -1.197, -10.828], [-2.26, -1.355, -10.802], [-5.3, -3.683, -10.799], [-6.142, -6.338, -10.771], [-3.945, -8.775, -10.769], [-5.853, -8.807, -8.85], [-4.224, -6.299, -8.844], [-4.276, -3.756, -8.806], [-3.284, -1.276, -8.809], [-5.829, -6.29, -8.792], [-4.248, -8.818, -8.784], [-1.734, -1.276, -8.783], [-5.825, -3.766, -8.779], [-6.205, -10.066, -8.048], [-3.869, -5.038, -8.047], [-3.778, -2.516, -8.039], [-3.87, -7.555, -8.029], [-6.204, -7.55, -8.033], [-6.205, -5.04, -8.024], [-3.873, -10.074, -8.028], [-1.264, -2.52, -8.011], [-2.522, -10.057, -7.219], [-2.518, -7.546, -7.222], [-2.52, -5.05, -7.214], [-2.524, -2.612, -7.107], [-5.036, -2.422, -7.113], [-5.032, -5.034, -7.029], [-5.042, -10.069, -7.035], [-5.039, -7.55, -7.029], [-2.512, -8.801, -6.296], [-2.519, -6.3, -6.288], [-5.033, -1.217, -6.241], [-2.523, -3.818, -6.24], [-5.031, -3.751, -6.218], [-2.523, -1.278, -6.216], [-5.032, -6.293, -6.176], [-5.032, -8.812, -6.18], [-1.26, -3.776, -5.34], [-3.759, -8.809, -5.344], [-3.779, -1.252, -5.337], [-3.776, -3.777, -5.334], [-6.303, -8.805, -5.342], [-1.26, -1.254, -5.346], [-3.763, -6.29, -5.337], [-6.307, -6.294, -5.342], [-3.771, -10.069, -4.45], [-3.765, -7.551, -4.448], [-1.263, -5.034, -4.447], [-6.304, -7.551, -4.446], [-3.774, -5.032, -4.442], [-1.26, -2.512, -4.447], [-3.775, -2.513, -4.446], [-6.3, -10.064, -4.448], [-5.036, -10.071, -3.561], [-5.036, -7.553, -3.561], [-5.036, -5.036, -3.561], [-2.518, -10.071, -3.561], [-2.518, -7.553, -3.561], [-2.518, -5.036, -3.561], [-2.518, -2.518, -3.561], [-5.036, -2.518, -3.561], [-5.036, -8.812, -2.67], [-5.036, -6.294, -2.67], [-5.036, -3.777, -2.67], [-2.518, -8.812, -2.67], [-2.518, -6.294, -2.67], [-2.518, -3.777, -2.67], [-2.518, -1.259, -2.67], [-5.036, -1.259, -2.67], [-1.259, -1.259, -1.78], [-3.777, -8.812, -1.78], [-3.777, -6.294, -1.78], [-3.777, -1.259, -1.78], [-6.294, -8.812, -1.78], [-6.294, -6.294, -1.78], [-1.259, -3.777, -1.78], [-3.777, -3.777, -1.78], [-3.777, -10.071, -0.89], [-3.777, -7.553, -0.89], [-3.777, -5.036, -0.89], [-3.777, 0.0, -0.89], [-6.294, -7.553, -0.89], [-6.294, -5.036, -0.89], [-1.259, -2.518, -0.89], [-3.777, -2.518, -0.89], [-5.036, -2.518, 0.0], [-2.518, -10.071, 0.0], [-2.518, -7.553, 0.0], [-2.518, -2.518, 0.0], [-5.036, -10.071, 0.0], [-5.036, -7.553, 0.0], [-5.036, -5.036, 0.0], [-2.518, -5.036, 0.0], [-5.036, -1.259, 0.89], [-2.518, -8.812, 0.89], [-2.518, -6.294, 0.89], [-2.518, -1.259, 0.89], [-5.036, -8.812, 0.89], [-5.036, -6.294, 0.89], [-5.036, -3.777, 0.89], [-2.518, -3.777, 0.89], [-3.777, -3.777, 1.78], [-3.777, -1.259, 1.78], [-6.294, -8.812, 1.78], [-1.259, -3.777, 1.78], [-1.259, -1.259, 1.78], [-3.777, -8.812, 1.78], [-3.777, -6.294, 1.78], [-6.294, -6.294, 1.78], [-3.777, -2.518, 2.67], [-6.294, -10.071, 2.67], [-6.294, -7.553, 2.67], [-1.259, -2.518, 2.67], [-3.777, -10.071, 2.67], [-3.777, -7.553, 2.67], [-3.777, -5.036, 2.67], [-1.259, -5.036, 2.67], [-2.518, -5.036, 3.561], [-2.518, -2.518, 3.561], [-5.036, -10.071, 3.561], [-5.036, -5.036, 3.561], [-5.036, -2.518, 3.561], [-2.518, -10.071, 3.561], [-2.518, -7.553, 3.561], [-5.036, -7.553, 3.561], [-2.519, -1.253, 4.448], [-2.516, -3.776, 4.448], [-2.521, -6.297, 4.447], [-5.038, -1.263, 4.449], [-2.516, -8.817, 4.449], [-5.037, -6.291, 4.451], [-5.036, -8.808, 4.447], [-5.036, -3.777, 4.454], [-3.774, -1.271, 5.339], [-3.764, -3.775, 5.34], [-6.292, -8.816, 5.338], [-1.265, -1.264, 5.338], [-3.774, -6.297, 5.341], [-1.27, -3.772, 5.343], [-6.302, -6.288, 5.333], [-3.778, -8.817, 5.338], [-3.776, -0.008, 6.218], [-3.764, -2.525, 6.237], [-3.761, -5.034, 6.23], [-1.274, -2.516, 6.234], [-3.774, -7.558, 6.224], [-6.299, -7.549, 6.219], [-1.263, -0.008, 6.228], [-1.277, -5.034, 6.228], [-5.037, -2.52, 7.072], [-5.039, -5.042, 7.063], [-5.037, -7.581, 7.095], [-7.548, -10.044, 7.094], [-2.52, -7.52, 7.124], [-2.526, -0.031, 7.123], [-2.517, -5.04, 7.181], [-2.518, -2.52, 7.186], [-5.035, -3.785, 7.915], [-5.046, -6.301, 7.914], [-5.034, -1.253, 7.917], [-2.521, -8.722, 7.998], [-5.038, -8.902, 7.999], [-2.525, -1.26, 8.1], [-2.526, -6.294, 8.1], [-2.517, -3.784, 8.102], [-3.78, -8.814, 8.9], [-3.876, -6.29, 8.909], [-3.871, -3.776, 8.92], [-1.173, -1.263, 8.912], [-1.167, -3.772, 8.918], [-6.299, -8.81, 8.923], [-3.873, -1.263, 8.936], [-6.208, -6.283, 8.934], [-4.252, -7.566, 9.667], [-3.31, -10.059, 9.671], [-4.248, -5.038, 9.678], [-0.794, -2.514, 9.682], [-6.794, -10.053, 9.696], [-5.804, -7.571, 9.697], [-5.853, -5.024, 9.744], [-4.224, -2.522, 9.741], [-3.934, -5.0, 11.66], [-1.098, -2.563, 11.663], [-2.772, -9.976, 11.692], [-4.774, -7.647, 11.693], [-2.252, -7.49, 11.718], [-2.778, -0.064, 11.725], [-3.6, -2.432, 11.849], [-1.435, -5.121, 11.854], [-3.18, -6.277, 13.877], [-1.85, -1.28, 13.876], [-6.292, -8.814, 13.902], [-5.034, -3.777, 13.937], [-2.517, -3.777, 13.806], [-3.773, -8.812, 13.834], [-4.406, -1.239, 13.871], [-5.658, -6.317, 13.872], [-1.598, -5.048, 15.991], [-4.106, -5.031, 15.972], [-3.433, -2.509, 15.991], [-0.924, -2.525, 15.973], [-0.311, 0.004, 15.994], [-2.824, -0.003, 15.966], [-4.718, -7.562, 15.995], [-2.204, -7.554, 15.967], [-5.032, -3.779, 18.074], [-2.514, -3.779, 18.078], [-1.885, -1.261, 18.081], [-4.402, -1.261, 18.082], [-6.291, -8.815, 18.089], [-3.773, -8.815, 18.086], [-3.145, -6.297, 18.082], [-5.662, -6.297, 18.082], [-3.458, -2.528, 20.166], [-0.945, -2.519, 20.198], [-0.337, -0.013, 20.172], [-2.846, 0.003, 20.194], [-4.692, -7.547, 20.172], [-2.183, -7.562, 20.191], [-1.57, -5.031, 20.167], [-4.083, -5.04, 20.198]]}, "structure_relaxed_in_r2scan": {"lattice_angstrom": [[-5.035, 0.0, 0.0], [-2.518, -10.071, 0.0], [-1.254, -1.26, 35.299]], "species": ["Ga", "Ga", "Ga", "Ga", "Rh", "Rh", "Rh", "Rh", "Rh", "Rh", "Ga", "Ga", "Rh", "Rh", "Ga", "Ga", "C", "C", "C", "C", "C", "C", "C", "C", "C", "C", "C", "C", "C", "C", "C", "C", "C", "C", "C", "C", "C", "C", "C", "C", "C", "C", "C", "C", "C", "C", "C", "C", "C", "C", "C", "C", "C", "C", "C", "C", "C", "C", "C", "C", "C", "C", "C", "C", "C", "C", "C", "C", "C", "C", "C", "C", "C", "C", "C", "C", "C", "C", "C", "C", "C", "C", "C", "C", "C", "C", "C", "C", "C", "C", "C", "C", "C", "C", "C", "C", "C", "C", "C", "C", "C", "C", "C", "C", "C", "C", "C", "C", "C", "C", "C", "C", "C", "C", "C", "C", "C", "C", "C", "C", "C", "C", "C", "C", "C", "C", "C", "C", "C", "C", "C", "C", "C", "C", "C", "C", "C", "C", "C", "C", "C", "C", "C", "C", "C", "C", "C", "C", "C", "C", "C", "C", "C", "C", "C", "C", "C", "C", "C", "C", "C", "C", "C", "C", "C", "C", "C", "C", "C", "C", "C", "C", "C", "C", "C", "C", "C", "C", "C", "C", "C", "C", "C", "C", "C", "C", "C", "C", "C", "C", "C", "C", "Ga", "Ga", "Rh", "Rh", "Ga", "Ga", "Rh", "Rh", "Rh", "Rh", "Rh", "Rh", "Ga", "Ga", "Ga", "Ga", "Rh", "Ga", "Rh", "Ga", "Rh", "Ga", "Rh", "Ga", "Rh", "Ga", "Rh", "Ga", "Rh", "Ga", "Rh", "Ga", "Rh", "Ga", "Rh", "Ga", "Rh", "Ga", "Rh", "Ga"], "cartesian_positions_angstrom": [[-3.151, -0.018, -12.962], [-4.409, -5.015, -12.963], [-1.262, -2.517, -12.943], [-2.52, -7.552, -12.897], [-5.038, -7.552, -13.019], [-3.779, -2.517, -13.039], [-1.857, -5.046, -12.984], [-3.184, -10.058, -12.983], [-6.502, -8.913, -10.923], [-3.574, -6.192, -10.925], [-2.788, -3.805, -10.776], [-4.771, -1.228, -10.778], [-2.256, -1.333, -10.819], [-5.304, -3.699, -10.82], [-6.103, -6.342, -10.766], [-3.974, -8.762, -10.767], [-5.848, -8.804, -8.853], [-4.223, -6.3, -8.854], [-4.275, -3.762, -8.812], [-3.278, -1.273, -8.811], [-5.841, -6.295, -8.798], [-4.23, -8.807, -8.799], [-1.74, -1.262, -8.785], [-5.813, -3.771, -8.786], [-6.205, -10.062, -8.048], [-3.866, -5.043, -8.047], [-3.778, -2.518, -8.044], [-3.858, -7.553, -8.034], [-6.213, -7.55, -8.035], [-6.207, -5.043, -8.026], [-3.866, -10.06, -8.027], [-1.259, -2.517, -8.028], [-2.517, -10.064, -7.221], [-2.517, -7.555, -7.22], [-2.519, -5.045, -7.218], [-2.519, -2.604, -7.119], [-5.035, -2.426, -7.117], [-5.03, -5.034, -7.03], [-5.042, -10.072, -7.03], [-5.035, -7.554, -7.034], [-2.516, -8.811, -6.294], [-2.521, -6.3, -6.294], [-5.035, -1.22, -6.242], [-2.519, -3.812, -6.246], [-5.031, -3.752, -6.216], [-2.522, -1.281, -6.213], [-5.034, -6.294, -6.18], [-5.036, -8.812, -6.178], [-1.26, -3.781, -5.342], [-3.763, -8.813, -5.342], [-3.78, -1.258, -5.337], [-3.773, -3.778, -5.339], [-6.308, -8.81, -5.342], [-1.258, -1.26, -5.338], [-3.764, -6.297, -5.341], [-6.308, -6.295, -5.344], [-3.771, -10.071, -4.451], [-3.763, -7.555, -4.452], [-1.264, -5.038, -4.451], [-6.308, -7.552, -4.452], [-3.771, -5.037, -4.45], [-1.259, -2.522, -4.451], [-3.777, -2.519, -4.45], [-6.3, -10.069, -4.45], [-5.036, -10.071, -3.561], [-5.036, -7.553, -3.561], [-5.036, -5.036, -3.561], [-2.518, -10.071, -3.561], [-2.518, -7.553, -3.561], [-2.518, -5.036, -3.561], [-2.518, -2.518, -3.561], [-5.036, -2.518, -3.561], [-5.036, -8.812, -2.67], [-5.036, -6.294, -2.67], [-5.036, -3.777, -2.67], [-2.518, -8.812, -2.67], [-2.518, -6.294, -2.67], [-2.518, -3.777, -2.67], [-2.518, -1.259, -2.67], [-5.036, -1.259, -2.67], [-1.259, -1.259, -1.78], [-3.777, -8.812, -1.78], [-3.777, -6.294, -1.78], [-3.777, -1.259, -1.78], [-6.294, -8.812, -1.78], [-6.294, -6.294, -1.78], [-1.259, -3.777, -1.78], [-3.777, -3.777, -1.78], [-3.777, -10.071, -0.89], [-3.777, -7.553, -0.89], [-3.777, -5.036, -0.89], [-3.777, 0.0, -0.89], [-6.294, -7.553, -0.89], [-6.294, -5.036, -0.89], [-1.259, -2.518, -0.89], [-3.777, -2.518, -0.89], [-5.036, -2.518, 0.0], [-2.518, -10.071, 0.0], [-2.518, -7.553, 0.0], [-2.518, -2.518, 0.0], [-5.036, -10.071, 0.0], [-5.036, -7.553, 0.0], [-5.036, -5.036, 0.0], [-2.518, -5.036, 0.0], [-5.036, -1.259, 0.89], [-2.518, -8.812, 0.89], [-2.518, -6.294, 0.89], [-2.518, -1.259, 0.89], [-5.036, -8.812, 0.89], [-5.036, -6.294, 0.89], [-5.036, -3.777, 0.89], [-2.518, -3.777, 0.89], [-3.777, -3.777, 1.78], [-3.777, -1.259, 1.78], [-6.294, -8.812, 1.78], [-1.259, -3.777, 1.78], [-1.259, -1.259, 1.78], [-3.777, -8.812, 1.78], [-3.777, -6.294, 1.78], [-6.294, -6.294, 1.78], [-3.777, -2.518, 2.67], [-6.294, -10.071, 2.67], [-6.294, -7.553, 2.67], [-1.259, -2.518, 2.67], [-3.777, -10.071, 2.67], [-3.777, -7.553, 2.67], [-3.777, -5.036, 2.67], [-1.259, -5.036, 2.67], [-2.518, -5.036, 3.561], [-2.518, -2.518, 3.561], [-5.036, -10.071, 3.561], [-5.036, -5.036, 3.561], [-5.036, -2.518, 3.561], [-2.518, -10.071, 3.561], [-2.518, -7.553, 3.561], [-5.036, -7.553, 3.561], [-2.518, -1.256, 4.448], [-2.518, -3.777, 4.446], [-2.518, -6.297, 4.449], [-5.035, -1.263, 4.452], [-2.518, -8.816, 4.451], [-5.034, -6.29, 4.452], [-5.035, -8.808, 4.45], [-5.035, -3.776, 4.457], [-3.77, -1.259, 5.34], [-3.762, -3.776, 5.343], [-6.294, -8.815, 5.34], [-1.264, -1.256, 5.339], [-3.771, -6.293, 5.342], [-1.274, -3.773, 5.342], [-6.3, -6.291, 5.339], [-3.777, -8.814, 5.342], [-3.772, -0.002, 6.231], [-3.764, -2.517, 6.232], [-3.762, -5.035, 6.233], [-1.273, -2.513, 6.231], [-3.774, -7.553, 6.23], [-6.301, -7.552, 6.224], [-1.261, -0.001, 6.234], [-1.274, -5.032, 6.23], [-5.036, -2.52, 7.068], [-5.037, -5.036, 7.067], [-5.042, -7.575, 7.099], [-7.548, -10.046, 7.107], [-2.517, -7.513, 7.135], [-2.518, -0.035, 7.139], [-2.515, -5.026, 7.183], [-2.519, -2.526, 7.182], [-5.035, -3.778, 7.925], [-5.041, -6.296, 7.918], [-5.03, -1.258, 7.918], [-2.517, -8.721, 8.009], [-5.035, -8.895, 8.008], [-2.521, -1.271, 8.108], [-2.518, -6.281, 8.109], [-2.519, -3.775, 8.115], [-3.776, -8.814, 8.919], [-3.865, -6.288, 8.917], [-3.86, -3.78, 8.928], [-1.172, -1.267, 8.914], [-1.177, -3.775, 8.926], [-6.294, -8.812, 8.934], [-3.867, -1.265, 8.936], [-6.206, -6.287, 8.935], [-4.258, -7.559, 9.676], [-3.296, -10.068, 9.676], [-4.231, -5.036, 9.69], [-0.807, -2.518, 9.688], [-6.794, -10.055, 9.702], [-5.796, -7.567, 9.702], [-5.849, -5.03, 9.743], [-4.223, -2.523, 9.742], [-3.97, -4.987, 11.656], [-1.062, -2.567, 11.657], [-2.78, -9.996, 11.71], [-4.768, -7.63, 11.71], [-2.248, -7.524, 11.666], [-2.783, -0.029, 11.668], [-3.569, -2.416, 11.812], [-1.463, -5.137, 11.814], [-3.18, -6.283, 13.873], [-1.852, -1.271, 13.873], [-6.292, -8.812, 13.929], [-5.033, -3.777, 13.908], [-2.516, -3.777, 13.787], [-3.775, -8.812, 13.834], [-4.403, -1.24, 13.852], [-5.664, -6.314, 13.852], [-1.594, -5.04, 15.983], [-4.104, -5.032, 15.964], [-3.438, -2.514, 15.983], [-0.927, -2.522, 15.964], [-0.31, -0.004, 16.008], [-2.821, -0.002, 15.974], [-4.722, -7.55, 16.008], [-2.211, -7.552, 15.974], [-5.033, -3.777, 18.08], [-2.516, -3.777, 18.084], [-1.886, -1.259, 18.094], [-4.404, -1.259, 18.094], [-6.293, -8.812, 18.109], [-3.775, -8.812, 18.105], [-3.145, -6.294, 18.094], [-5.663, -6.294, 18.094], [-3.462, -2.515, 20.181], [-0.951, -2.516, 20.215], [-0.335, -0.005, 20.205], [-2.845, 0.004, 20.224], [-4.697, -7.549, 20.205], [-2.186, -7.557, 20.224], [-1.569, -5.039, 20.181], [-4.08, -5.038, 20.215]]}}], "run_times": ["structure search with the learned potential PET-MAD, 4 runs (146 to 232 atoms): 429 to 1,256 s each on 16 vCPUs (AMD EPYC, Intel Xeon).", "r²SCAN relaxation in our DFT code, 2 runs (174 to 232 atoms): 562 to 804 s each on 16 vCPUs (Intel Xeon).", "r²SCAN single point in our DFT code (174 atoms): 623 s on 16 vCPUs (Intel Xeon).", "r²SCAN single point in our DFT code (232 atoms): 274 s on 16 vCPUs (Intel Xeon)."]}